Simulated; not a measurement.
{"formula": "ZrTaNbIr", "space_group": "F-43m", "property": "plasma frequency and Fermi velocity", "method": {"name": "r²SCAN", "program": "The DFT code and BoltzTraP2 26.3.1", "known_error": "In our tests on 28 metals, its plasma frequencies missed the measured ones by 13% in the median and were mostly too high, most of all in the magnets Fe and FeSn, at 1.7 and 2.6 times the measured."}, "notes": ["BoltzTraP2 interpolated the bands from 256 irreducible k-points. The sums over the Fermi surface are at 300 K, without spin–orbit coupling. The plasma frequency is Drude's, unscreened. All electrons are taken to have one mean free path λ, which isn't calculated. Correlations that make electrons heavier are left out."], "values": {"plasma_frequency_eV": 4.8, "rms_fermi_velocity_1e5_m_per_s": 4.44, "resistivity_times_mean_free_path_1e-16_ohm_m2": 10.9}, "structure": {"cell": {"a": 6.535}, "sites": [["Zr", "4a", 0, 0, 0], ["Ta", "4b", 0.5, 0.5, 0.5], ["Nb", "4c", 0.25, 0.25, 0.25], ["Ir", "4d", 0.75, 0.75, 0.75]], "relaxed_in": "r²SCAN", "starting_structure": "a calculated one from the Alexandria database"}, "ground_state": {"method": "r²SCAN", "program": "dft", "energy_above_hull_meV_per_atom": 104, "magnetic_order": "none"}, "notes_on_the_results": {"notes": ["On their own k-mesh, these sums have 0.78 states per eV and atom at the Fermi level."]}, "run_times": {"this_property": ["r²SCAN single point with band energies, 5 runs (4 atoms, 9×9×9 k-mesh): from 9 s (bands at 45 k-points) to 33 s (bands at 320 k-points) on 4 vCPUs (Intel Xeon), summing to 95 s.", "BoltzTraP2, band interpolation and Boltzmann transport, 3 runs (4 atoms, 4 bands): from 9 s (256 irreducible k-points) to 11 s (104 irreducible k-points) on 4 vCPUs (AMD EPYC), summing to 31 s.", "Together these used 8.4 vCPU-minutes."]}}